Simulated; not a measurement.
{"formula": "TmPtGe2", "space_group": "Immm", "property": "relaxed structure and formation energy", "method": {"name": "r²SCAN", "program": "our DFT code", "known_error": "On compounds of trivalent lanthanides with 4f in the core in our tests, it missed measured volumes by 1.5% and five formation enthalpies by 0.1 eV per atom on average. Its competing phases and elements may have used any of our builds. Put on one zero, their energies agreed within 0.13 meV per atom in nine of ten, but about one magnetic run in fifty ended in another state."}, "notes": ["A learned potential took the relaxation's first steps, and DFT finished it. No distortion of lower symmetry was looked for, except any that an order of spins or orbitals brings, so the crystal may be unstable against one.", "The values with spin–orbit coupling rest on a further run, with no atom moved. All the others leave it out. In our tests on six compounds, our DFT code and VASP differed by 0.01 eV per atom on average in the coupling's effect on the formation energy. The coupling's change in the states at the Fermi level is from a coarse mesh of k-points, which in our tests left it up to 0.06 per eV per atom off.", "The hull is built from a list of measured and predicted phases of these elements, in the same method. Most of those were relaxed by a learned potential and then loosely by DFT, which in a few left the potential's cell as it was.", "The states at the Fermi level are averaged over about 0.1 eV.", "A label such as Tm1 counts that element's sites, in the structure's order.", "The formation energy is relative to hcp Tm (taken without spin, though weak 5d moments would lower that metal by about 25 meV per atom in r²SCAN with 4f frozen), fcc Pt and diamond Ge.", "Our list of phases has no other structure of this formula, so none was compared.", "Tm is calculated as trivalent, with its 4f electrons held in the core, so their moment and levels are left out. Its PAW file is pslibrary's, regenerated with an added f projector that was set by agreement with VASP.", "Holding 4f in the core leaves false steps in formation energy from one lanthanide to the next. The energy above the hull mostly cancels these steps. A frozen 4f shell overstates the lanthanides' contraction.", "Its values with spin–orbit coupling are our DFT code's without it, plus the changes that VASP finds in r²SCAN, since our DFT code can't add it with our PAW files that hold 4f electrons in the core."], "structure": {"cell": {"a": 4.26, "b": 8.65, "c": 16.396}, "sites": [["Tm", "4g", 0, 0.2357, 0], ["Tm", "4i", 0, 0, 0.1996], ["Pt", "8l", 0, 0.2481, 0.3529], ["Ge", "4i", 0, 0, 0.4281], ["Ge", "4j", 0.5, 0, 0.0735], ["Ge", "8l", 0, 0.3497, 0.2029]], "relaxed_in": "r²SCAN", "before_relaxation": {"source": "a calculated one from the Materials Project", "space_group": "Immm", "cell": {"a": 4.336, "b": 8.769, "c": 16.275}, "sites": [["Tm", "4g", 0, 0.2365, 0], ["Tm", "4i", 0, 0, 0.2031], ["Pt", "8l", 0, 0.2505, 0.3527], ["Ge", "4i", 0, 0, 0.4262], ["Ge", "4j", 0.5, 0, 0.0743], ["Ge", "8l", 0, 0.3493, 0.1994]]}}, "values": {"formation_energy_eV_per_atom": -0.898, "energy_above_hull_meV_per_atom": 38, "band_gap_eV": 0.0, "states_at_fermi_level_per_eV_per_atom": 0.26, "unenhanced_sommerfeld_coefficient_mJ_per_K2_per_mol_of_atoms": 0.62, "density_g_per_cm3": 11.2, "volume_Å3_per_atom": 18.88, "magnetic_order_without_4f_moments": "none", "formation_energy_with_spin_orbit_eV_per_atom": -0.879, "band_gap_with_spin_orbit_eV": 0.0, "states_at_fermi_level_with_spin_orbit_per_eV_per_atom": 0.26, "dimensions_of_bonding": 3, "is_polar": false, "nearest_neighbours_Å": {"Ge–Ge": 2.36, "Pt–Ge": 2.47, "Tm–Ge": 2.96}, "neighbours": {"Tm1": "10 Ge (4 at 3.19, 4 at 3.34 and 2 at 3.47 Å) and 4 Pt at 3.22 Å", "Tm2": "8 Ge (4 at 2.96, 2 at 2.97 and 2 at 3.03 Å) and 6 Pt (4 at 3.17 and 2 at 3.30 Å)", "Pt": "5 Ge at 2.47 to 2.61 Å and 5 Tm (2 at 3.17, 2 at 3.22 and 1 at 3.30 Å)", "Ge1": "1 Ge at 2.36 Å, 2 Pt at 2.48 Å and 4 Tm at 3.34 Å [4 more Ge at 3.29 Å]", "Ge2": "1 Ge at 2.41 Å, 2 Pt at 2.49 Å and 6 Tm (2 at 2.97 and 4 at 3.19 Å)", "Ge3": "3 Pt (2 at 2.47 and 1 at 2.61 Å), 1 Ge at 2.60 Å and 4 Tm (2 at 2.96, 1 at 3.03 and 1 at 3.47 Å) [4 more Ge at 3.15 to 3.29 Å]"}, "shortest_distances_of_other_pairs_Å": {"Tm–Tm": 3.86, "Pt–Pt": 3.99}, "lowest_mixture_of_other_formulas": [{"formula": "TmPtGe", "space_group": "Pmmn", "share_of_atoms": 0.75, "formation_energy_eV_per_atom": -1.247, "structure_is_by_analogy": true}, {"formula": "Ge", "share_of_atoms": 0.25}], "energy_above_that_mixture_meV_per_atom": 38}, "notes_on_the_results": {"notes": ["The relaxed crystal is itself among the listed phases, one from the Materials Project, and the Materials Project or the COD lists a sample in its space group.", "No lower state came from starting with parallel spins.", "Its electrons could fill whole bands, but these overlap the next by at least 1.79 eV."]}, "run_times": {"relaxation_and_ground_state": ["The learned potential PET-OMat, first guess at the structure, which DFT may not use (16 atoms): 11 s on 4 vCPUs (Intel Xeon).", "Our DFT code, r²SCAN single point, 2 runs (16 atoms): 21 s (135 k-points, light settings) and 23 s (40 k-points, spin-polarised) on 4 vCPUs (AMD EPYC).", "Our DFT code, r²SCAN single point, 3 runs (16 atoms): from 10 s (135 k-points, spin-polarised, light settings) to 14 s (288 k-points) on 16 vCPUs (AMD EPYC), summing to 35 s.", "Our DFT code, r²SCAN relaxation, 2 runs (16 atoms): 22 s (135 k-points, 6 steps) and 30 s (288 k-points, 5 steps) on 16 vCPUs (AMD EPYC).", "Our DFT code, r²SCAN single point with band energies (16 atoms, 160 k-points, bands at 146 k-points): 23 s on 16 vCPUs (AMD EPYC)."]}}